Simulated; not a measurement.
{"formula": "Sr2SeS", "space_group": "P4/nmm", "property": "orbital make-up of the electronic states", "method": {"name": "r²SCAN+rVV10, with Löwdin's projections of the states", "program": "our DFT code", "known_error": "In our tests on 61 crystals, our DFT code and VASP agreed within 0.05 eV on a centre and 1 point on a share nine times in ten, but another choice of orbitals often changes a share by 10 to 60% of itself, and typically moves a centre by 0.1 eV, or by 0.3 for an early metal's d and 0.7 for a metal's p."}, "notes": ["Our DFT code projects the states on free atoms' orbitals, made orthogonal by Löwdin's method, and our own script averages over energy, so counts and shares are approximate.", "A shell's centre is the mean energy of the middle 80% of its filled states, over all its element's atoms, and its marks are the means around their 10% and 90% points. Its count includes its share of the bonds, so a formally empty shell has one too.", "Energies are from the valence-band top, and states are counted down to −17 eV. A shell may have gaps between its marks, so its centre is a mean and needn't be a level. Weight in a distant band can pull a mark far out, and the centre too.", "The shares of the highest filled and the lowest empty state are means over any states that are degenerate with them. Those within 0.3 eV can differ, since a flatter band nearby can outweigh that state.", "The rest of the states lies in shells that aren't named, such as most elements' outer s, or in no orbital, as between the atoms. Most metals' empty p shells aren't projected on, so their neighbours' counts and shares take in part of that weight.", "The empty d shell of Sr is projected on for the shares, and not for the counts.", "The d shell of Sr is wide enough to take in part of the neighbours' states, so its weight in the filled states can be too high.", "These states are calculated without spin–orbit coupling, which would split Se 4p.", "The remaining notes are on the crystal's structure and ground state.", "The gap in r²SCAN+rVV10 is typically 20 to 30% too narrow, by our tests."], "values": {"filled_shells": {"Se 4p": {"electrons_per_atom": 5.5, "centre_eV": -1.13, "lower_mark_eV": -2.1, "upper_mark_eV": -0.5}, "S 3p": {"electrons_per_atom": 5.5, "centre_eV": -1.31, "lower_mark_eV": -2.1, "upper_mark_eV": -0.7}}, "shares_within_0.3_eV_of_the_valence_band_top_percent": {"Se 4p": 74, "S 3p": 19, "Sr 4d": 6, "the rest": 2}, "shares_within_0.3_eV_of_the_conduction_band_bottom_percent": {"Sr 4d": 95, "Se 4p": 1, "S 3p": 1, "the rest": 3}, "shares_of_the_highest_filled_state_percent": {"Se 4p": 83, "S 3p": 14, "Sr 4d": 1, "the rest": 2}, "shares_of_the_lowest_empty_state_percent": {"Sr 4d": 98, "the rest": 2}}, "structure": {"origin_choice": 2, "cell": {"a": 4.339, "c": 12.253}, "sites": [["Sr", "2c", 0.25, 0.25, 0.1206], ["Sr", "2c", 0.25, 0.25, 0.6299], ["Se", "2c", 0.25, 0.25, 0.3735], ["S", "2c", 0.25, 0.25, 0.8769]], "relaxed_in": "r²SCAN+rVV10", "starting_structure": "a calculated one from the Open Quantum Materials Database"}, "ground_state": {"method": "r²SCAN+rVV10", "program": "our DFT code", "energy_above_hull_meV_per_atom": 9, "magnetic_order": "none"}, "run_times": {"this_property": ["Our DFT code, r²SCAN+rVV10 single point with density of states, 2 runs (8 atoms, 108 k-points, 845-point k-mesh for the density of states): 10 to 11 s each on 16 vCPUs (AMD EPYC).", "Of these, the runs added for the analysis of the shells (methods run: r²SCAN+rVV10) used 2.7 vCPU-minutes.", "Of these, the runs added for the analysis of the band edges (methods run: r²SCAN+rVV10) used 2.9 vCPU-minutes.", "A calculation may also rest on runs that weren't added for it."]}}